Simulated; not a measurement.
{"formula": "SrO2", "space_group": "I4/mmm", "property": "relaxed structure and ground state", "method": {"name": "vdW-DF2", "program": "VASP 6.6.1", "in_general": "The crystal is relaxed with density functional theory in VASP, a plane-wave PAW code, using vdW-DF2, a nonlocal van der Waals functional, with spin. DFT starts from a learned potential's guess (PET-MAD or PET-OMat) where that lies near the starting structure, and from the starting structure too where the guess goes far. A few collinear magnetic orders are tried wherever a moment survives, and the relaxation keeps the starting symmetry unless such an order lowers it. All this is at 0 K, for perfectly ordered crystals, without zero-point energy, spin–orbit coupling or a Hubbard U. VASP gives the energies, forces and stresses, and our own optimiser moves the atoms and the cell, with the stress corrected for the finite cutoff."}, "structure": {"cell": {"a": 3.617, "c": 6.905}, "sites": [["Sr", "2a", 0, 0, 0], ["O", "4e", 0, 0, 0.3871]], "relaxed_in": "vdW-DF2", "starting_structure": "a measured one from the Crystallography Open Database", "before_relaxation": {"space_group": "I4/mmm", "cell": {"a": 3.55, "c": 6.55}, "sites": [["Sr", "2a", 0, 0, 0], ["O", "4e", 0, 0, 0.397]]}}, "values": {"volume_Å3_per_atom": 15.06, "density_g_per_cm3": 4.4, "formation_energy_eV_per_atom": -2.226, "band_gap_eV": 2.6, "least_direct_gap_eV": 2.84, "magnetic_order": "none"}, "measured": ["Measured at an unlisted temperature: a = 3.550 Å and c = 6.550 Å (Zeitschrift für Kristallographie 92, 344, 1935; COD 1010114). Cells that old were often given in kX units, and so may be 0.2% too short. The relaxed volume is 9.4% larger. In the measured cell, the relaxed fractional coordinates put every atom within 0.07 Å of its measured place."], "notes_on_the_results": {"notes": ["Relaxed SrO₂: space group I4/mmm, 3 atoms in the primitive cell, 15.06 Å³ per atom, 4.40 g/cm³", "Neighbours: Sr has 10 O at 2.67 Å. O has 1 O at 1.56 Å and 5 Sr at 2.67 Å. The shortest Sr–Sr distance is 3.62 Å.", "Formation energy: −2.226 eV per atom, from fcc Sr (space group Fm-3m) and O₂ molecules.", "Magnetism: no moments survive from a start with parallel spins.", "Band gap (vdW-DF2): 2.60 eV, indirect, from the zone-boundary point k = (0, 0, 1) to a point near k = (0, 0, 0.62). The least direct gap is 2.84 eV, at a point near k = (0, 0, 0.7). Here k is in the reciprocal axes of the conventional cell."]}, "run_times": {"this_calculation": ["VASP, vdW-DF2 single point, 2 runs (3 atoms): 20 s (5×5×5 k-mesh, spin-polarised, light settings) and 29 s (432 k-points) on 16 vCPUs (Intel Xeon).", "The learned potential PET-OMat, finite-difference Hessian to precondition DFT's relaxation (3 atoms): 12 s on 4 vCPUs (AMD EPYC).", "VASP, vdW-DF2 relaxation (3 atoms, 5×5×5 k-mesh, 5 steps): 45 s on 16 vCPUs (Intel Xeon).", "VASP, vdW-DF2 single point with band energies (3 atoms, 200 k-points, bands at 137 k-points): 23 s on 16 vCPUs (AMD EPYC).", "Together these used 32 vCPU-minutes."]}}